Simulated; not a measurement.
{"formula": "Li2PdH2", "space_group": "I4/mmm", "property": "orbital make-up of the electronic states", "method": {"name": "r²SCAN, with Löwdin's projections of the states", "program": "our DFT code", "known_error": "In our tests on 61 crystals, our DFT code and VASP agreed within 0.05 eV on a centre and 1 point on a share nine times in ten, but another choice of orbitals often changes a share by 10 to 60% of itself, and typically moves a centre by 0.1 eV, or by 0.3 for an early metal's d and 0.7 for a metal's p."}, "notes": ["Our DFT code projects the states on free atoms' orbitals, made orthogonal by Löwdin's method, and our own script averages over energy, so counts and shares are approximate.", "A shell's centre is the mean energy of the middle 80% of its filled states, over all its element's atoms, and its marks are the means around their 10% and 90% points. Its count includes its share of the bonds, so a formally empty shell has one too.", "Energies are from the Fermi level, and states are counted down to −12 eV. A shell may have gaps between its marks, so its centre is a mean and needn't be a level. Weight in a distant band can pull a mark far out, and the centre too.", "Densities of states are of both spins, and are converged to about 5%, except beside narrow peaks and in dips. Those at the Fermi level are averaged over about 0.1 eV, so beside a steep edge they take in its tail."], "caution": "Some of these results are doubtful; see the notes after them.", "structure": {"cell": {"a": 3.089, "c": 10.265}, "sites": [["Li", "4e", 0, 0, 0.3543], ["Pd", "2a", 0, 0, 0], ["H", "4e", 0, 0, 0.1627]], "relaxed_in": "r²SCAN", "starting_structure": "a calculated one from the Materials Project"}, "values": {"filled_shells": {"Pd 4d": {"electrons_per_atom": 9.5, "centre_eV": -3.24, "lower_mark_eV": -5.0, "upper_mark_eV": -2.0}, "H 1s": {"electrons_per_atom": 1.4, "centre_eV": -5.42, "lower_mark_eV": -7.5, "upper_mark_eV": -3.1}}, "states_at_the_fermi_level_per_eV_per_atom": 0.068, "mean_states_per_eV_per_atom_in_ranges_from_the_fermi_level": {"−1.5 to 0 eV": 0.11, "−0.3 to 0 eV": 0.065, "0 to 0.3 eV": 0.07, "0 to 1.5 eV": 0.14}, "shares_at_the_fermi_level_percent": {"Pd 4d": 23, "H 1s": 11, "the rest": 66}, "states_at_the_fermi_level_per_eV_per_atom_of_its_element": {"Pd 4d": 0.079, "H 1s": 0.019}}, "ground_state": {"method": "r²SCAN", "program": "our DFT code", "energy_above_hull_meV_per_atom": 0, "magnetic_order": "none"}, "notes_on_the_results": {"notes": ["Within 1.5 eV of the Fermi level the density of states, per eV and atom and averaged over about 0.1 eV, is highest (0.23) at +1.10 eV. Within 1.5 eV of the Fermi level it is lowest (0.057) at −0.25 eV.", "The rest of the states lies in shells that aren't named, such as most elements' outer s, or in no orbital, as between the atoms. At the Fermi level it is so large that the named shells are a poor description. Most metals' empty p shells aren't projected on, so their neighbours' counts and shares take in part of that weight."]}, "run_times": {"this_property": ["Our DFT code, r²SCAN single point with density of states (5 atoms, 12×12×12 k-mesh, 22×22×22 k-mesh for the density of states): 13 s on 4 vCPUs (AMD EPYC)."]}}